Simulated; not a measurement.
{"formula": "InRh5S8", "space_group": "F-43m", "property": "plasma frequency and Fermi velocity", "method": {"name": "r²SCAN", "program": "The DFT code and BoltzTraP2 26.3.1", "known_error": "In our tests on 28 metals, its plasma frequencies missed the measured ones by 13% in the median and were mostly too high, most of all in the magnets Fe and FeSn, at 1.7 and 2.6 times the measured."}, "notes": ["BoltzTraP2 interpolated the bands from 595 irreducible k-points. The sums over the Fermi surface are at 300 K, without spin–orbit coupling, averaged over magnetic domains. The plasma frequency is Drude's, unscreened. All electrons are taken to have one mean free path λ, which isn't calculated. Correlations that make electrons heavier are left out.", "These are the figures of the magnetic order that is given, and can change much with that order.", "The remaining notes are on the crystal's structure and ground state.", "r²SCAN can give a metal moments that are too large, or that the real one lacks, and can choose the wrong order."], "caution": "Some of these results are doubtful; see the notes after them.", "structure": {"cell": {"a": 10.049}, "sites": [["In", "4a", 0, 0, 0], ["Rh", "4c", 0.25, 0.25, 0.25], ["Rh", "16e", 0.6226, 0.6226, 0.6226], ["S", "16e", 0.3865, 0.3865, 0.3865], ["S", "16e", 0.8586, 0.8586, 0.8586]], "relaxed_in": "r²SCAN", "starting_structure": "a calculated one from the Alexandria database"}, "values": {"plasma_frequency_eV": 0.4, "rms_fermi_velocity_1e5_m_per_s": 1.21, "resistivity_times_mean_free_path_1e-16_ohm_m2": 443, "spin_polarisation_of_current_percent": -100}, "ground_state": {"method": "r²SCAN", "program": "dft", "energy_above_hull_meV_per_atom": 57, "magnetic_order": "ferromagnetic"}, "notes_on_the_results": {"notes": ["The mean plasma frequency is 0.01 eV for the majority spin and 0.40 eV for the minority spin, which add in squares. In these sums the two spins have 0.00 and 0.08 states per eV and atom. With one relaxation time, the current's spin polarisation is 100%, in favour of the minority spin.", "In this method it has few carriers, whose number rests on a slight overlap of the bands, so these figures are only rough.", "The remaining notes are on the crystal's structure and ground state.", "A distortion to a lower symmetry strains the crystal by up to 1.9% and shifts atoms by up to 0.08 Å, which is averaged out in the structure that is given.", "The ground state's bands, in r²SCAN, touch or overlap only slightly, and that functional can close a real gap.", "The ground state leaves out spin–orbit coupling, which is strong on Rh, and can change or remove the moments, and with them the order and any gap."]}, "run_times": {"this_property": ["r²SCAN single point with band energies, 5 runs (14 atoms, 432 k-points, spin-polarised): from 49 s (bands at 88 k-points) to 1.8 min (bands at 595 k-points) on 16 vCPUs (AMD EPYC), summing to 7.4 min.", "BoltzTraP2, band interpolation and Boltzmann transport, 3 runs (14 atoms, 7 bands): from 4 s (88 irreducible k-points) to 6 s (595 irreducible k-points) on 4 vCPUs (AMD EPYC), summing to 14 s.", "Together these used 2.0 vCPU-hours."]}}